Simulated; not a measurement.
{"formula": "NiScGaO4", "space_group": "Imma", "property": "phonon spectrum", "method": {"name": "harmonic phonons by finite displacements in r²SCAN+U", "program": "The DFT code for the forces and phonopy 4.13 for the interpolation, with our own scripts for the force constants and sums", "known_error": "In our tests of r²SCAN on magnetic insulators, mostly with a U, the highest optical frequency at Γ, without any longitudinal shift, was typically 1% from the measured one and at worst 35% (17 crystals), and the entropy, which lacks the spins' part, up to 22% too low (4)."}, "notes": ["The force constants are from frozen waves at 5 distinct wavevectors, on a superlattice that is at least 11 Å across.", "The LO–TO splitting is from Born charges and ε∞ found by perturbation theory with PBEsol+U, on the crystal as relaxed in PBEsol+U, with a U of 6.2 eV on Ni, so the longitudinal modes and the highest frequency are less sure than the rest.", "The sums over the modes are given whether or not the crystal survives to each temperature, and leave out anharmonicity, thermal expansion and the spins' part.", "An instability between the calculated wavevectors could be missed, as could a weak one to a uniform strain.", "The Debye temperature is that of a Debye spectrum with the same mean frequency, and can lie far from the usual one, which rests on the sound waves.", "The dispersion's lines are in the reciprocal axes of the conventional cell, and run from Γ up to the wave that doubles the primitive cell. A point with * is interpolated, which is least sure for the lowest branches, and can make a real mode imaginary. At ζ = 0 the longitudinal modes have their shift for that direction.", "Wavevectors q are in the reciprocal axes of the conventional cell.", "The remaining notes are on the crystal's structure and ground state.", "In our tests on oxides of divalent Mn or Ni, the gap in r²SCAN with a U was mostly too narrow, by up to 1.8 eV.", "r²SCAN+U can choose the wrong magnetic order, or give one to a crystal that really has none."], "values": {"has_imaginary_modes": false, "highest_frequency_cm-1": 723, "optical_frequencies_at_gamma_cm-1": [145, 148, 156, 181, 186, 191, 198, 199, 214, 227, 233, 310, 316, 327, 340, 348, 351, 358, 366, 366, 383, 386, 396, 406, 410, 445, 470, 474, 477, 487, 495, 561, 568, 574, 590, 597, 618, 681, 719], "frequencies_at_zone_boundary_cm-1": {"q = (1/2, 0, 1/2)": [105, 112, 129, 133, 133, 168, 171, 196, 200, 214, 228, 232, 245, 253, 264, 287, 328, 343, 356, 360, 364, 385, 385, 389, 390, 393, 409, 442, 453, 470, 483, 494, 496, 514, 558, 567, 587, 603, 620, 662, 708, 723], "q = (0, 1/2, 1/2)": [113, 119, 123, 123, 148, 166, 174, 176, 203, 210, 217, 270, 271, 291, 292, 311, 317, 318, 326, 351, 355, 358, 376, 393, 400, 414, 414, 425, 453, 464, 475, 485, 516, 518, 576, 579, 580, 582, 635, 678, 697, 710], "q = (0, 0, 1)": [124, 132, 144, 151, 159, 180, 190, 193, 195, 199, 228, 236, 238, 268, 271, 272, 305, 312, 360, 387, 393, 395, 397, 401, 407, 408, 410, 417, 423, 443, 476, 496, 529, 547, 554, 571, 587, 592, 639, 669, 686, 700], "q = (1/2, 1/2, 0)": [127, 127, 145, 145, 177, 177, 188, 188, 202, 202, 225, 225, 270, 270, 294, 294, 325, 325, 346, 346, 374, 374, 388, 388, 396, 396, 425, 425, 438, 438, 507, 507, 522, 522, 568, 568, 572, 572, 674, 674, 684, 684]}, "dispersion_cm-1": {"(ζ, 0, 0)": {"ζ = 0": [0, 0, 0, 145, 148, 158, 186, 186, 191, 198, 199, 214, 227, 233, 310, 316, 327, 340, 348, 351, 365, 366, 383, 386, 396, 402, 410, 444, 445, 470, 474, 477, 487, 495, 561, 568, 590, 597, 618, 681, 713, 719], "ζ = 1/2*": [91, 107, 145, 163, 169, 169, 171, 175, 182, 197, 203, 231, 239, 269, 281, 305, 308, 343, 357, 364, 368, 377, 382, 385, 398, 410, 413, 440, 448, 463, 466, 500, 503, 518, 561, 568, 573, 606, 623, 671, 707, 713], "ζ = 1": [124, 132, 144, 151, 159, 180, 190, 193, 195, 199, 228, 236, 238, 268, 271, 272, 305, 312, 360, 387, 393, 395, 397, 401, 407, 408, 410, 417, 423, 443, 476, 496, 529, 547, 554, 571, 587, 592, 639, 669, 686, 700]}, "(0, ζ, 0)": {"ζ = 0": [0, 0, 0, 145, 148, 156, 181, 186, 191, 198, 199, 214, 227, 233, 310, 323, 327, 340, 348, 351, 358, 365, 366, 383, 396, 406, 410, 445, 470, 474, 477, 487, 495, 514, 561, 574, 590, 597, 618, 681, 686, 719], "ζ = 1/2*": [105, 116, 133, 152, 153, 176, 177, 185, 188, 203, 211, 235, 286, 292, 302, 307, 312, 325, 329, 353, 355, 367, 367, 387, 400, 412, 420, 421, 448, 452, 480, 499, 514, 544, 563, 577, 579, 583, 649, 672, 684, 706], "ζ = 1": [124, 132, 144, 151, 159, 180, 190, 193, 195, 199, 228, 236, 238, 268, 271, 272, 305, 312, 360, 387, 393, 395, 397, 401, 407, 408, 410, 417, 423, 443, 476, 496, 529, 547, 554, 571, 587, 592, 639, 669, 686, 700]}, "(0, 0, ζ)": {"ζ = 0": [0, 0, 0, 145, 148, 156, 181, 186, 191, 199, 199, 214, 227, 237, 310, 316, 327, 342, 348, 351, 358, 365, 383, 386, 396, 406, 410, 428, 466, 474, 477, 483, 487, 495, 568, 574, 590, 597, 618, 681, 702, 719], "ζ = 1/2*": [87, 87, 142, 152, 153, 162, 168, 174, 189, 197, 212, 217, 217, 256, 303, 307, 325, 331, 350, 366, 370, 378, 390, 394, 405, 406, 408, 417, 454, 463, 475, 486, 507, 508, 572, 572, 594, 609, 609, 676, 691, 719], "ζ = 1": [124, 132, 144, 151, 159, 180, 190, 193, 195, 199, 228, 236, 238, 268, 271, 272, 305, 312, 360, 387, 393, 395, 397, 401, 407, 408, 410, 417, 423, 443, 476, 496, 529, 547, 554, 571, 587, 592, 639, 669, 686, 700]}}, "density_of_states": {"bin_width_cm-1": 40, "percent_of_modes": [0, 1, 2, 8, 11, 6, 5, 6, 8, 12, 8, 5, 7, 2, 9, 2, 3, 5, 0]}, "mean_frequency_cm-1": 371, "mean_frequency_by_element_cm-1": {"Ni": 221, "Sc": 296, "Ga": 243, "O": 459}, "debye_temperature_of_the_mean_frequency_K": 712, "widest_gap_cm-1": 0, "zero_point_energy_meV_per_atom": 69.0, "vibrational_free_energy_meV_per_atom": {"50 K": 69, "100 K": 68, "200 K": 61, "298 K": 47, "600 K": -31, "1000 K": -190}, "vibrational_entropy_J_per_K_mol_atoms": {"50 K": 0.5, "100 K": 3.1, "200 K": 10.2, "298 K": 16.9, "600 K": 31.9, "1000 K": 44.0}, "isochoric_heat_capacity_J_per_K_mol_atoms": {"50 K": 1.6, "100 K": 6.4, "200 K": 14.5, "298 K": 18.9, "600 K": 23.1, "1000 K": 24.2}, "isochoric_specific_heat_at_298_K_J_per_g_K": 0.556, "mean_on_site_force_constant_N_per_m": {"Ni": 195, "Sc": 278, "Ga": 315, "O": 218}, "rms_displacement_along_one_axis_at_298_K_Å": {"Ni": 0.065, "Sc": 0.064, "Ga": 0.061, "O": 0.069}, "rms_displacement_along_one_axis_at_0_K_Å": {"Ni": 0.039, "Sc": 0.04, "Ga": 0.035, "O": 0.052}, "rms_displacement_by_axis_at_298_K_Å": {"Ni": {"a": 0.063, "b": 0.068, "c": 0.064}, "Sc": {"a": 0.068, "b": 0.057, "c": 0.068}, "Ga": {"a": 0.059, "b": 0.062, "c": 0.062}, "O": {"a": 0.069, "b": 0.069, "c": 0.07}}}, "structure": {"cell": {"a": 5.93, "b": 6.087, "c": 8.394}, "sites": [["Ni", "4c", 0.25, 0.25, 0.25], ["Sc", "4a", 0, 0, 0], ["Ga", "4e", 0, 0.25, 0.6269], ["O", "8h", 0, 0.0063, 0.2493], ["O", "8i", 0.2421, 0.25, 0.0017]], "relaxed_in": "r²SCAN+U (U = 2.4 eV on Ni)", "starting_structure": "a calculated one from the Alexandria database"}, "ground_state": {"method": "r²SCAN+U", "program": "dft", "energy_above_hull_meV_per_atom": 29, "magnetic_order": "antiferromagnetic"}, "notes_on_the_results": {"notes": ["The optical frequencies at Γ are without the shift of the longitudinal modes, which takes none above the highest.", "The zone's boundary is listed only where a wave doubles the cell. The softest mode there has 32% of its kinetic energy on Sc, 26% on Ga, 24% on O and 18% on Ni.", "The spectrum has no gap wider than 6 cm⁻¹.", "The forces are those of its calculated antiferromagnetic order at 0 K."]}, "run_times": {"this_property": ["r²SCAN+U single point, 65 runs (spin-polarised): from 22 s (28 atoms, 64 k-points) to 94 s (56 atoms, 32 k-points) on 16 vCPUs (AMD EPYC), summing to 65 min.", "PBEsol+U single point (28 atoms, 36 k-points, spin-polarised): 16 s on 4 vCPUs (AMD EPYC).", "PBEsol+U single point (28 atoms, 144 k-points, spin-polarised): 16 s on 16 vCPUs (AMD EPYC).", "PBEsol+U relaxation (28 atoms, 36 k-points, spin-polarised, 5 steps): 12 s on 16 vCPUs (AMD EPYC).", "PBEsol+U single point with band energies, 2 runs (28 atoms, 144 k-points, spin-polarised): 20 s (bands at 8 k-points) and 30 s (bands at 72 k-points) on 16 vCPUs (AMD EPYC).", "PBEsol+U DFPT permittivity and Born charges with their ground state (28 atoms, 72 k-points, further k-points of its own for the field's response, spin-polarised): 2.2 min on 16 vCPUs (AMD EPYC).", "phonopy, phonon spectrum and thermal properties from given force constants (14 atoms): 6 s on 4 vCPUs (AMD EPYC).", "phonopy, phonon density of states from given force constants (14 atoms): 3 s on 4 vCPUs (AMD EPYC).", "phonopy, phonon dispersion from given force constants (14 atoms): 1 s on 4 vCPUs (AMD EPYC).", "Together these used 18 vCPU-hours."]}}